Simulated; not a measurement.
{"formula": "ZrTeS", "space_group": "R3m", "property": "orbital make-up of the electronic states", "method": {"name": "r²SCAN+rVV10, with Löwdin's projections of the states", "program": "our DFT code", "known_error": "In our tests on 61 crystals, our DFT code and VASP agreed within 0.05 eV on a centre and 1 point on a share nine times in ten, but another choice of orbitals often changes a share by 10 to 60% of itself, and typically moves a centre by 0.1 eV, or by 0.3 for an early metal's d and 0.7 for a metal's p."}, "notes": ["Our DFT code projects the states on free atoms' orbitals, made orthogonal by Löwdin's method, and our own script averages over energy, so counts and shares are approximate.", "A shell's centre is the mean energy of the middle 80% of its filled states, over all its element's atoms, and its marks are the means around their 10% and 90% points. Its count includes its share of the bonds, so a formally empty shell has one too.", "Energies are from the Fermi level, and states are counted down to −17 eV. A shell may have gaps between its marks, so its centre is a mean and needn't be a level. Weight in a distant band can pull a mark far out, and the centre too.", "Densities of states are of both spins, and are converged to about 5%, except beside narrow peaks and in dips. Those at the Fermi level are averaged over about 0.1 eV, so beside a steep edge they take in its tail.", "The rest of the states lies in shells that aren't named, such as most elements' outer s, or in no orbital, as between the atoms. Most metals' empty p shells aren't projected on, so their neighbours' counts and shares take in part of that weight.", "These states are calculated without spin–orbit coupling, which would split Te 5p."], "caution": "The crystal's structure or ground state is in some doubt; see the notes after the results.", "values": {"filled_shells": {"Zr 4d": {"electrons_per_atom": 2.7, "centre_eV": null, "lower_mark_eV": null, "upper_mark_eV": -1.4}, "Te 5s": {"electrons_per_atom": 1.8, "centre_eV": -11.13, "lower_mark_eV": -11.7, "upper_mark_eV": -8.3}, "Te 5p": {"electrons_per_atom": 4.3, "centre_eV": -2.61, "lower_mark_eV": -4.6, "upper_mark_eV": -1.3}, "S 3p": {"electrons_per_atom": 4.6, "centre_eV": -4.01, "lower_mark_eV": -5.1, "upper_mark_eV": -2.2}}, "states_at_the_fermi_level_per_eV_per_atom": 0.065, "mean_states_per_eV_per_atom_in_ranges_from_the_fermi_level": {"−1.5 to 0 eV": 0.27, "−0.3 to 0 eV": 0.048, "0 to 0.3 eV": 0.22, "0 to 1.5 eV": 0.54}, "shares_at_the_fermi_level_percent": {"Zr 4d": 65, "S 3p": 18, "Te 5p": 11, "the rest": 6}, "states_at_the_fermi_level_per_eV_per_atom_of_its_element": {"Zr 4d": 0.13, "Te 5s": 0.001, "Te 5p": 0.022, "S 3p": 0.035}}, "structure": {"cell": {"a": 3.839, "c": 19.401}, "sites": [["Zr", "3a", 0, 0, 0], ["Te", "3a", 0, 0, 0.2355], ["S", "3a", 0, 0, 0.7324]], "relaxed_in": "r²SCAN+rVV10", "starting_structure": "a calculated one from the Alexandria database"}, "ground_state": {"method": "r²SCAN+rVV10", "program": "our DFT code", "energy_above_hull_meV_per_atom": 15, "magnetic_order": "none"}, "notes_on_the_results": {"notes": ["Part of Zr 4d lies far down, among the s bands, which pull its lower mark down to −9.3 eV, and can pull its centre too, which comes out at −3.76 eV, so neither is given as a value.", "Within 1.5 eV of the Fermi level the density of states, per eV and atom and averaged over about 0.1 eV, is highest (1.23) at +0.70 eV. It stays above half of that from +0.43 to +0.93 eV. Within 1.5 eV of the Fermi level it is lowest (0.040) at −0.10 eV.", "The remaining notes are on the crystal's structure and ground state.", "Another structure of this formula, one built by analogy with a form of TiTeS, in space group P3m1, lies 7 meV per atom below the crystal.", "The ground state's bands, in r²SCAN+rVV10, touch or overlap only slightly, and that functional can close a real gap.", "Spin–orbit coupling takes the ground state's density of states at the Fermi level from 0.06 to 0.12 per eV per atom."]}, "run_times": {"this_property": ["Our DFT code, r²SCAN+rVV10 single point with density of states (3 atoms, 11×11×11 k-mesh, 20×20×20 k-mesh for the density of states): 15 s on 16 vCPUs (AMD EPYC)."]}}